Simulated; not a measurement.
{"film": "Ir", "face": "Ir(211)", "precursor": "Ir(EtCp)(chd)", "co_reactants": ["HCOOH"], "abbreviations": {"EtCpH": "1-ethylcyclopentadiene, C7H10", "EtCp": "ethylcyclopentadienyl, C7H9", "chd": "1,3-cyclohexadiene, C6H8", "C6H6": "benzene, C6H6"}, "about": "A calculated cycle of thermal atomic layer deposition (ALD), in growth on one face of the film itself, so it says nothing of nucleation on another material. Its values are calculated, and use a measurement only where they say so. The precursor and the process may never have been tried, and volatility wasn't calculated. * marks an adsorbed species, (g) a gas and (s) a solid. Formulas show which atoms are joined, and no multiple bonds.", "caveat": "In rev-vdW-DF2's tests of this slab with Cl, CO and an adatom, a finer k-mesh than the energies' moved an energy of adsorption by up to 0.008 eV (0.4%), a wider cell (where the site was the same) by 0.009 eV (0.5%), and more held layers by 0.02 eV (1.2%), where the percentages are of those energies' mean size.", "series": ["Thermal ALD on Ir(211) with HCOOH, in which the metal's precursor changes", "Thermal ALD on Ir(211) from Ir(EtCp)(chd), in which the co-reactant changes", "Thermal ALD from Ir(EtCp)(chd) and HCOOH, in which the film or its face changes"], "conditions": "Ir(EtCp)(chd) at 10 Pa for 2 s, then HCOOH at 100 Pa for 10 s, each followed by 5 s in vacuum.", "method": {"slab": "The slab was cut from the crystal at rev-vdW-DF2's lattice (a = 3.859 Å), and is 8.5 Å thick, with its lowest 50% of atoms held. It has (111) terraces three atoms wide, between (100) steps.", "dft": "Plane-wave PAW DFT in our DFT code. Each adsorbed fragment and each step was calculated alone on a slab about 11 to 14 Å wide. Learned potentials proposed poses and paths, and rev-vdW-DF2 gave the structures and the adsorbates' harmonic vibrations. r²SCAN+rVV10, optB88-vdW and RPBE are single points on those. optB88-vdW is close kin to rev-vdW-DF2, so their agreement shows little. RPBE has no dispersion, and can leave a molecule unbound on those structures, which acts as a false barrier to its landing, so its kinetics means little for bulky precursors.", "network": "The steps were listed by rule: the loss of each ligand, the scissions of small fragments, chosen transfers of H and of ligands, and the ways to volatile products. A step outside that list may be faster. A metal complex or silane that any of our cycles doses is taken only in the pose in which it lands, even where a step makes it on the face. Some have a form that is lower by 0.2 to about 2 eV, so such a step can be far too slow. A larger ligand breaks down only by the one or two routes that a rough search with the learned potential PET-MAD found easiest, and takes H in one order. That choice matters: for one Ru precursor, adding other cycles' carbon fragments cut the growth 7 to 600 times, and the precursor's own deposition thousands of times.", "rates": "Harmonic transition-state theory, on the adsorbates' own modes less a saddle's lowest, with those under 50 cm⁻¹ raised to that, and ideal gases with their full entropy. There's no tunnelling, and equivalent paths count once. Diffusion and a molecule's landing in its adsorbed state are assumed to have no barrier. An atom joins or leaves a solid, with no barrier, as a bare adatom. On a flat face a lone one usually lies well above the solid, so the last ligand may leave more easily at a real step or island. A metal atom can also do so with one of the face's O, as at a kink, and in a further run with one halogen. Either can give etching, which may or may not be real. Where DFT's layers of a compound film's own elements, or of Al or Zn, gather into islands, atoms also pass straight between those and the solids, which can speed etching as well as growth, though a step's values are a lone adatom's. Other atoms first have to leave theirs.", "simulation": "Our own mean-field rate equations, with 15 sites a nm² and nothing fitted to measurements, ran from the clean face for up to 100 cycles. Residues can go on building up for thousands, so even a growth that isn't marked as still changing may later fall, or stop. By-products never return, one with a metal, Si or B but no C or H leaves no faster than its vapour pressure in that functional allows (where it isn't also a reactant, and the calculated solids and 100 Pa of O2 can make it up; RPBE's is often many powers of ten above the others', and can give false etching), and the face keeps its structure. In a cycle, residues stay on top and block the face, and a solid that their chemical potentials favour is only noted. The precursor was also run by itself, on the steps that all its cycles on this face share, and once more with its metal's carbides, nitrides, oxides and phosphides free to grow and one atomic layer of the film within reach. Any carbon of its own can also become graphite, with no barrier, in a third such run, and in no other. In those three its own O, and its N except on a nitride, are crowded as its other fragments are. No other solid has a surface of its own, so the model can miss the growth of an oxide that ends a real window. The cycles ended sooner only where they repeated exactly, or were very slow to integrate. Any others are marked as still changing if their deposit varied by over 5% plus 0.005 atoms a nm² in the last 30, unless they swing. A swing's mean can depend on the time steps. Bare foreign adatoms that are under 1e-20 a site name no solid, unless the face also holds islands of them, or bare carbon chains.", "crowding": "A fragment's binding weakens as in DFT's layers of it, or of one with the same two or more atoms other than H, and steeply beyond the densest, which a small cell can make too sharp for a large ligand. Any other, and NH3, is raised by the layer's spreading pressure times its van der Waals footprint, and if it's volatile by at most its binding. Any attraction in DFT's layers is left out, unless single atoms gather into islands. A gas with a calculated vapour pressure counts as volatile above 1e-4 Pa, a sharp switch that can itself start or stop the growth. Only this cycle's own layers lend their curves, so another cycle on this face may crowd the same fragment differently. A molecule that may lie on top of the layer takes almost no room, so one that evaporates slowly can pile up past a layer. A metal complex's saddle is raised as its reactants are, and any other by the mean of its two sides. There are no hydrogen bonds between unlike species, so NH3 and H2O are hindered too much. In 5678 of our rev-vdW-DF2 calculations of a fragment or a saddle in a layer of another, made after this rule was chosen, the mean rise was 0.52 eV, and 0.80 eV by this rule, whose mean error was 0.50 eV (77% of the rises' mean size). 40% of those layers were of O, CO, Cl or F, and 75% on pure metals. A full layer can jam, since a step's products need their whole size in it, which can give a false lack of growth. Growth can be very sensitive to those sizes: making one residue 7% smaller cut one cycle's a hundredfold, and giving fragments that differ only in H their own sizes, in place of one, moved some onsets by over 200 K, in several functionals alike. The model also assumes that H crowds only H, that bare metal atoms crowd only each other, that a co-reactant's own O, N, halogen, Si, B, Al or Zn species crowd only each other (but for O beside a halide or oxide precursor), and that all the rest crowd each other. In DFT's layers those groups do crowd each other. The assumption stands in for a real layer's defects and for reactions on top of it, so the groups' amounts can add up to more than a real face holds. One further run has a single group. Where a layer was calculated in two cells, and its lone fragment binds more strongly in the wider one than in the narrower, that gain is left out, as is any smaller repulsion."}, "checks_against_measurements": ["This model missed our pass mark against published processes (70% of each outcome right, and temperatures within 50 K, better than guessing their median and 75% in order). So did an earlier version, whose cases guided its changes. It ran at its own doses, on flat faces, and is fitted to no case, but wasn't built blind to any. Growth counted, self-limited or not, at any temperature that the paper tried, unless one foreign solid stayed favoured. The figures are rev-vdW-DF2's. Its new cases are too few for a pass. Of 6 processes that grew the metal, it grew it in 3, but all of those are just old cases with one more dose. In 6 that grew an oxide or a nitride, it grew no metal, but nothing else either. For 7 precursors, its temperatures of decomposition were a mean 219 K from the published ones (42% of the absolute temperature; +162 K with its sign), or 120 K (23%; +40 K) if their carbon can become graphite, against 85 K for guessing their median. Many of the published ones are only upper bounds, and one is disputed. On the old cases, which are no test of the changes, it grew the metal in 19 of the 24 that did (RPBE in 4, and rev-vdW-DF2 in 2 if every adsorbate crowds every other), and wrongly in 3 of the 11 that didn't. It was off by 78 K (16%; +58 K) in 18 lowest reported temperatures of growth, against 47 K for guessing, and by 267 K (50%; +255 K) in 8 of decomposition, or 126 K (24%; +37 K) with graphite, against 86 K. Temperatures outside 50 to 650 °C count as those ends, and without graphite 9 of the 15 precursors didn't decompose below 650 °C. Most of the processes that grew the metal burn the ligands of Ru, Rh or Ir, and none confirms the model's growth from a chloride, or of a silicide or an aluminide.", "Against the tabulated enthalpies of 26 whole reactions of 12 precursors (halides, carbonyls and RuO₄), for each molecule of precursor, the mean absolute error was 1.57 eV (47% of the mean size) in rev-vdW-DF2, 1.59 (47%) in r²SCAN+rVV10, 1.94 (57%) in optB88-vdW and 1.76 (52%) in RPBE. Every one was too far uphill in every method, so the methods' spread doesn't show this error. VASP repeated three of them in all but RPBE, and was a further 0.05 to 0.36 eV uphill (2% to 13% of the error). In rev-vdW-DF2, 93 differences between them of over 0.3 eV (5.1 on average) were 15% off, and 95% had the right sign. So rev-vdW-DF2 missed our pass mark (0.5 eV and 15%). For 3 that burn two precursors' ligands, the mean absolute error was 5.53 eV (8.9% of the mean size) in rev-vdW-DF2, 4.46 (7.1%) in r²SCAN+rVV10, 5.67 (9.1%) in optB88-vdW and 4.88 (7.8%) in RPBE. So rev-vdW-DF2 missed our pass mark (the same).", "Against 15 barriers of small molecules on Ru, Rh, Ir and NiAl, derived from measurements (three are those of functionals that match molecular beams, one of them RPBE), the mean absolute error was 0.41 eV (46% of the mean size) in rev-vdW-DF2, 0.50 (55%) in r²SCAN+rVV10, 0.35 (39%) in optB88-vdW and 0.16 (18%) in RPBE. On average rev-vdW-DF2 put the 7 from the gas 0.56 eV (77%) too low, the 5 splittings on the surface 0.29 eV (31%) too low and the 3 recombinations 0.28 eV (22%) too high. In rev-vdW-DF2, 29 differences between them of over 0.2 eV (0.87 on average) were 58% off, and 86% had the right sign. So rev-vdW-DF2 missed our pass mark (0.2 eV and 25%, with differences under 50% off and 85% right in sign). RPBE met it. Trends between faces are barely tested. No measured case had a halogen, a precursor or a large ligand, or was on Mo or a silicide.", "Against 9 binding energies of H, O and small molecules on Ru, Rh and Ir, derived from measurements, the mean absolute error was 0.33 eV (29% of the mean size) in rev-vdW-DF2, 0.49 (43%) in r²SCAN+rVV10, 0.33 (29%) in optB88-vdW and 0.29 (25%) in RPBE. In rev-vdW-DF2, all of them were too strong. RPBE's error is mostly that of NH₃ and two alkanes, which it binds too weakly or not at all. In rev-vdW-DF2, 7 differences between them of over 0.2 eV (0.61 on average) were 25% off, and 100% had the right sign. So rev-vdW-DF2 missed our pass mark (0.2 eV and 25%, with differences under 50% off and 85% right in sign). Trends between faces are barely tested. No measured case had a halogen, a precursor or a large ligand, or was on Mo or a compound."], "this_network": {"fragments": 87, "steps": {"with a saddle": 117, "with no saddle on their lowest proposed path": 3, "with an estimated top": 1}, "layers": 13}, "how_steps_are_given": "Each functional's list is the reaction energy and the barrier (electronic, in eV), and log10 of the rate constant per second at 200, 300 and 400 °C. All are for the bare face, and count from reactants that lie apart, so crowding changes them. A rate is the constant times each reactant's coverage, and a landing's is for one site at its dose's pressure. The bonds and the prefactor are rev-vdW-DF2's, and the prefactor goes with the electronic barrier at 300 °C. The lists of fastest steps rank only scissions, chosen transfers and desorption, and not additions or most other reverse steps, which may be faster.", "cycle": {"simulation": "rev-vdW-DF2's at 350 °C", "outcome": "self-limited growth, with solid C favoured", "its last cycle's balance for each Ir atom, to two figures, without traces but with side reactions, which an endless supply of gas can make huge": "Ir(EtCp)(chd)(g) + 1.7 HCOOH(g) → Ir(s) + cyclo[C(CHCH3)CHCHCHCH](g) + C6H6(g) + 1.2 CO2(g) + 0.45 CO(g) + 2.7 H2(g) + 0.44 H2O(g)", "doubt": "For its gases to leave at 350 °C, the model's crowding has to weaken their binding: cyclo[C(CHCH3)CHCHCHCH]'s by at least 1.4 eV. On a real face they may stay, or react in another way.", "route": "One closed route along that cycle's net flows, for one unit of Ir. Others run beside it, so its net reaction needn't be the balance. On balance this route takes up no HCOOH.", "net": {"reaction": "Ir(EtCp)(chd)(g) → Ir(s) + cyclo[C(CHCH3)CHCHCHCH](g) + C6H6(g) + 3/2 H2(g)", "electronic energy, and free energy at 200, 300 and 400 °C with each gas at 1 bar, in eV": {"rev-vdW-DF2": [0.45, -1.71, -2.08, -2.46], "r²SCAN+rVV10": [0.72, -1.44, -1.81, -2.19], "optB88-vdW": [0.3, -1.86, -2.23, -2.6], "RPBE": [0.16, -2.0, -2.37, -2.74]}, "agreement": "The functionals agree on the sign at 300 °C, where they differ by up to 0.56 eV, or 26% of its mean size.", "by_other_methods": {"about": "Enthalpy at 298 K, partly from measurement. The gases and the solid's free atoms are in each method, in Gaussians, with rev-vdW-DF2's vibrations. The atoms condense by their elements' measured enthalpies of sublimation (CRC Handbook, 2000), and a compound forms from its elements in rev-vdW-DF2. It has no spin–orbit coupling, whose lowering of a heavy atom would put deposition further downhill. No rate or simulation uses it. Against the tabulated enthalpies of 12 reductions of gaseous halides and oxides by H₂, the mean absolute error was 0.46 eV (20% of the mean size) in ωB97M-V, 0.55 (23%) in ωB97M(2) and 0.35 (15%) in CCSD(T). So ωB97M-V missed our pass mark (0.5 eV and 15%). On the 26 reactions by which the slabs' methods were checked, the mean absolute error was 0.72 eV (21% of the mean size) in ωB97M-V, 0.85 (25%) in ωB97M(2) and 0.32 (9.4%) in CCSD(T). On the 3 that burn ligands, the mean absolute error was 1.68 eV (2.7% of the mean size) in ωB97M-V, 1.68 (2.7%) in ωB97M(2) and 0.32 (2.1%) in CCSD(T) (on the 1 that gave a value). No scored case had Rh or Ir.", "enthalpy_at_25_°C_eV": {"CCSD(T)": 0.95, "ωB97M-V": 0.76, "ωB97M(2)": 1.6}}}, "doses": [{"dose": "Ir(EtCp)(chd)", "sum": "Ir(EtCp)(chd)(g) → Ir(s) + cyclo[C(CHCH3)CHCHCHCH](g) + C6H6(g) + 3/2 H2(g)", "steps": [{"step": "Ir(EtCp)(chd)(g) → Ir(EtCp)(chd)*", "rev-vdW-DF2": [-4.97, 0.0, 3.6, 3.6, 3.5], "r²SCAN+rVV10": [-5.69, 0.0, 3.6, 3.6, 3.5], "optB88-vdW": [-4.84, 0.0, 3.6, 3.6, 3.5], "RPBE": [-1.91, 0.0, 3.6, 3.6, 3.5]}, {"step": "Ir(EtCp)(chd)* → Ir(cyclo[C(CHCH3)CHCHCHCH])(chd)* + H*", "rev-vdW-DF2": [-1.33, 0.31, 9.4, 9.9, 10.2], "r²SCAN+rVV10": [-1.54, 0.26, 9.9, 10.3, 10.6], "optB88-vdW": [-1.3, 0.37, 8.7, 9.3, 9.8], "RPBE": [-1.12, 0.4, 8.4, 9.1, 9.5], "bonds_at_the_saddle": "C–H 1.16 Å", "log10_prefactor": 12.6}, {"step": "Ir(cyclo[C(CHCH3)CHCHCHCH])(chd)* → Ir(chd)* + cyclo[C(CHCH3)CHCHCHCH]*", "note": "Its lowest proposed path only rose, with no saddle, so the barrier is a lower bound for that path.", "rev-vdW-DF2": [-0.59, 0.33, 10.5, 11.0, 11.3], "r²SCAN+rVV10": [-0.62, 0.41, 9.6, 10.2, 10.7], "optB88-vdW": [-0.57, 0.37, 10.1, 10.6, 11.0], "RPBE": [-0.69, 0.31, 10.7, 11.1, 11.4], "log10_prefactor": 13.9}, {"step": "Ir(chd)* → Ir(cyclo[CH2CHCHCHCHCH])* + H*", "rev-vdW-DF2": [-0.58, 0.36, 10.0, 10.5, 10.9], "r²SCAN+rVV10": [-0.7, 0.31, 10.6, 11.0, 11.3], "optB88-vdW": [-0.5, 0.45, 9.0, 9.7, 10.2], "RPBE": [-0.48, 0.44, 9.2, 9.8, 10.3], "bonds_at_the_saddle": "C–H 1.39 Å", "log10_prefactor": 13.7}, {"step": "Ir(cyclo[CH2CHCHCHCHCH])* → Ir* + cyclo[CH2CHCHCHCHCH]*", "rev-vdW-DF2": [-0.04, 0.89, 3.9, 5.4, 6.6], "r²SCAN+rVV10": [-0.05, 0.91, 3.7, 5.3, 6.5], "optB88-vdW": [-0.02, 0.94, 3.4, 5.1, 6.3], "RPBE": [0.01, 1.07, 2.0, 3.9, 5.3], "bonds_at_the_saddle": "Ir–C 2.53 Å", "log10_prefactor": 13.3}, {"step": "cyclo[C(CHCH3)CHCHCHCH]* → cyclo[C(CHCH3)CHCHCHCH](g)", "rev-vdW-DF2": [3.97, 3.97, -22.5, -15.2, -10.1], "r²SCAN+rVV10": [4.53, 4.53, -28.4, -20.1, -14.3], "optB88-vdW": [3.8, 3.8, -20.6, -13.6, -8.8], "RPBE": [2.12, 2.12, -2.8, 1.1, 3.8], "log10_prefactor": 19.7}, {"step": "cyclo[CH2CHCHCHCHCH]* → C6H6* + H*", "rev-vdW-DF2": [-0.47, 0.67, 8.0, 9.0, 9.8], "r²SCAN+rVV10": [-0.59, 0.69, 7.8, 8.9, 9.7], "optB88-vdW": [-0.4, 0.69, 7.9, 8.9, 9.7], "RPBE": [-0.36, 0.7, 7.7, 8.8, 9.6], "bonds_at_the_saddle": "C–H 1.59 Å", "log10_prefactor": 15.0}, {"step": "C6H6* → C6H6(g)", "rev-vdW-DF2": [2.67, 2.67, -10.5, -5.6, -2.2], "r²SCAN+rVV10": [3.14, 3.14, -15.4, -9.7, -5.7], "optB88-vdW": [2.47, 2.47, -8.3, -3.8, -0.7], "RPBE": [1.11, 1.11, 6.1, 8.1, 9.5], "log10_prefactor": 17.9}, {"step": "2 H* → H2*, with no saddle by assumption", "times": "3/2", "note": "Many starts of H2* fell apart as they relaxed on the learned potential PET-MAD, so the simulation lets it split and rejoin with no saddle, beside any path that has one. DFT didn't test that.", "reaction_energy_eV": {"rev-vdW-DF2": 1.48, "r²SCAN+rVV10": 1.76, "optB88-vdW": 1.35, "RPBE": 1.31}}, {"step": "H2* → H2(g)", "times": "3/2", "rev-vdW-DF2": [0.06, 0.06, 11.6, 11.6, 11.5], "r²SCAN+rVV10": [0.07, 0.07, 11.5, 11.5, 11.4], "optB88-vdW": [0.07, 0.07, 11.4, 11.4, 11.4], "RPBE": [-0.02, 0.0, 12.4, 12.2, 12.1], "log10_prefactor": 12.1}, {"step": "Ir* → Ir(s)", "reaction_energy_eV": {"rev-vdW-DF2": -0.52, "r²SCAN+rVV10": -0.51, "optB88-vdW": -0.49, "RPBE": -0.47}}]}]}, "competing_reactions": {"fastest_steps_of_each_reactant_and_ligand": {"Ir(EtCp)(chd)*": [{"step": "Ir(EtCp)(chd)* → Ir(chd)* + (EtCp)*", "rev-vdW-DF2": [-1.4, 0.11, 11.9, 12.1, 12.3], "r²SCAN+rVV10": [-1.47, 0.11, 11.9, 12.1, 12.3], "optB88-vdW": [-1.41, 0.11, 12.0, 12.1, 12.3], "RPBE": [-1.57, 0.08, 12.2, 12.3, 12.4], "bonds_at_the_saddle": "Ir–C 2.69 Å", "log10_prefactor": 13.1}, {"step": "Ir(EtCp)(chd)* → Ir(cyclo[CH2CHCHCHCHCH])(EtCp)* + H*", "note": "Its top is the highest of several saddles.", "rev-vdW-DF2": [-1.3, 0.13, 11.3, 11.5, 11.7], "r²SCAN+rVV10": [-1.5, 0.15, 11.1, 11.4, 11.6], "optB88-vdW": [-1.22, 0.11, 11.5, 11.8, 11.9], "RPBE": [-1.23, 0.12, 11.5, 11.7, 11.8], "bonds_at_the_saddle": "C–H 1.14 Å", "log10_prefactor": 12.7}, {"step": "Ir(EtCp)(chd)* → Ir(cyclo[C(CHCH3)CHCHCHCH])(chd)* + H*", "values": "as above"}, {"step": "Ir(EtCp)(chd)* → Ir(EtCp)(chd)(g)", "rev-vdW-DF2": [4.97, 4.97, -33.9, -24.6, -18.1], "r²SCAN+rVV10": [5.69, 5.69, -41.5, -30.9, -23.4], "optB88-vdW": [4.84, 4.84, -32.5, -23.4, -17.1], "RPBE": [1.91, 1.91, -1.3, 2.3, 4.8], "log10_prefactor": 19.1}], "HCOOH*": [{"step": "HCOOH* → COOH* + H*", "rev-vdW-DF2": [-1.01, 0.1, 11.7, 11.8, 11.9], "r²SCAN+rVV10": [-1.17, 0.06, 12.1, 12.1, 12.2], "optB88-vdW": [-0.94, 0.16, 11.1, 11.3, 11.5], "RPBE": [-0.99, 0.21, 10.6, 10.9, 11.1], "bonds_at_the_saddle": "C–H 1.16 Å", "log10_prefactor": 12.7}, {"step": "HCOOH* → HCOO* + H*", "rev-vdW-DF2": [-1.2, 0.24, 11.6, 11.8, 11.9], "r²SCAN+rVV10": [-1.36, 0.28, 11.2, 11.4, 11.7], "optB88-vdW": [-1.18, 0.24, 11.6, 11.8, 12.0], "RPBE": [-1.13, 0.2, 12.0, 12.1, 12.2], "bonds_at_the_saddle": "O–H 1.57 Å", "log10_prefactor": 13.9}, {"step": "HCOOH* → HCO* + OH*", "rev-vdW-DF2": [-0.89, 0.48, 7.0, 7.8, 8.4], "r²SCAN+rVV10": [-1.03, 0.46, 7.2, 8.0, 8.5], "optB88-vdW": [-0.88, 0.47, 7.0, 7.8, 8.4], "RPBE": [-0.78, 0.7, 4.6, 5.9, 6.8], "bonds_at_the_saddle": "C–O 1.90 Å", "log10_prefactor": 12.0}, {"step": "HCOOH* → HCOOH(g)", "rev-vdW-DF2": [1.11, 1.11, 5.1, 7.1, 8.4], "r²SCAN+rVV10": [1.35, 1.35, 2.7, 5.0, 6.7], "optB88-vdW": [1.12, 1.12, 5.0, 7.0, 8.3], "RPBE": [0.47, 0.47, 12.0, 12.7, 13.1], "log10_prefactor": 16.9}], "(EtCp)*": [{"step": "(EtCp)* → cyclo[C(CHCH3)CHCHCHCH]* + H*", "rev-vdW-DF2": [-0.53, 0.4, 9.7, 10.3, 10.7], "r²SCAN+rVV10": [-0.69, 0.42, 9.6, 10.1, 10.5], "optB88-vdW": [-0.46, 0.37, 10.1, 10.6, 10.9], "RPBE": [-0.24, 0.46, 9.1, 9.8, 10.2], "bonds_at_the_saddle": "C–H 1.72 Å", "log10_prefactor": 13.8}], "chd*": [{"step": "chd* → cyclo[CH2CHCHCHCHCH]* + H*", "rev-vdW-DF2": [-0.51, 0.52, 8.4, 9.2, 9.7], "r²SCAN+rVV10": [-0.62, 0.47, 8.9, 9.6, 10.1], "optB88-vdW": [-0.42, 0.62, 7.4, 8.3, 9.0], "RPBE": [-0.27, 0.72, 6.3, 7.4, 8.2], "bonds_at_the_saddle": "C–H 1.39 Å", "log10_prefactor": 13.8}, {"step": "chd* → chd(g)", "rev-vdW-DF2": [3.42, 3.42, -17.6, -11.4, -7.0], "r²SCAN+rVV10": [3.89, 3.89, -22.6, -15.5, -10.5], "optB88-vdW": [3.31, 3.31, -16.4, -10.4, -6.2], "RPBE": [2.04, 2.04, -2.9, 0.7, 3.3], "log10_prefactor": 18.7}]}, "the_precursor_alone": {"about": "One dose and purge of the precursor on the clean face at 400 °C, in rev-vdW-DF2's simulation.", "gases_given_off_less_taken_up_per_nm2": {"H2(g)": 14, "Ir(EtCp)(chd)(g)": -4.4, "C6H6(g)": 3.4, "cyclo[C(CHCH3)CHCHCHCH](g)": 2.5}, "left_on_each_nm2": {"CCHCHCC*": 0.98, "CHCHC*": 0.3}, "doubt": "For its gases to leave at 400 °C, the model's crowding has to weaken their binding: cyclo[C(CHCH3)CHCHCHCH]'s by at least 1.2 eV. On a real face they may stay, or react in another way.", "one_of_its_routes": "Ir(EtCp)(chd)(g) → Ir(s) + cyclo[C(CHCH3)CHCHCHCH](g) + C6H6(g) + 3/2 H2(g)", "steps": [{"step": "Ir(EtCp)(chd)(g) → Ir(EtCp)(chd)*", "values": "as above"}, {"step": "Ir(EtCp)(chd)* → Ir(chd)* + (EtCp)*", "values": "as above"}, {"step": "Ir(chd)* → Ir(cyclo[CH2CHCHCHCHCH])* + H*", "values": "as above"}, {"step": "(EtCp)* → cyclo[C(CHCH3)CHCHCHCH]* + H*", "values": "as above"}, {"step": "Ir(cyclo[CH2CHCHCHCHCH])* → Ir* + cyclo[CH2CHCHCHCHCH]*", "values": "as above"}, {"step": "cyclo[C(CHCH3)CHCHCHCH]* → cyclo[C(CHCH3)CHCHCHCH](g)", "values": "as above"}, {"step": "cyclo[CH2CHCHCHCHCH]* → C6H6* + H*", "values": "as above"}, {"step": "C6H6* → C6H6(g)", "values": "as above"}, {"step": "2 H* → H2*, with no saddle by assumption", "times": "3/2", "values": "as above"}, {"step": "H2* → H2(g)", "times": "3/2", "values": "as above"}, {"step": "Ir* → Ir(s)", "values": "as above"}]}, "by_thermodynamics": {"about": "Each reactant's most favourable overall reaction by itself or with the film, whatever its rate, among the calculated solids and this network's gases, by rev-vdW-DF2's free energy at 300 °C.", "Ir(EtCp)(chd)": {"reaction": "Ir(EtCp)(chd)(g) → Ir(s) + 35/4 C(s) + 17/4 CH4(g)", "electronic energy, and free energy at 200, 300 and 400 °C with each gas at 1 bar, in eV": {"rev-vdW-DF2": [-5.58, -7.75, -8.15, -8.54], "r²SCAN+rVV10": [-5.75, -7.93, -8.33, -8.71], "optB88-vdW": [-5.77, -7.94, -8.34, -8.73], "RPBE": [-4.66, -6.84, -7.24, -7.62]}, "agreement": "The functionals agree on the sign at 300 °C, where they differ by up to 1.10 eV, or 14% of its mean size."}, "HCOOH": {"reaction": "HCOOH(g) → 3/4 CO2(g) + 1/4 CH4(g) + 1/2 H2O(g)", "electronic energy, and free energy at 200, 300 and 400 °C with each gas at 1 bar, in eV": {"rev-vdW-DF2": [-0.48, -0.78, -0.84, -0.9], "r²SCAN+rVV10": [-0.51, -0.81, -0.87, -0.93], "optB88-vdW": [-0.5, -0.8, -0.86, -0.92], "RPBE": [-0.62, -0.92, -0.98, -1.04]}, "agreement": "The functionals agree on the sign at 300 °C, where they differ by up to 0.14 eV, or 16% of its mean size."}}, "decomposition_in_the_gas": {"method": "Single points in Gaussian bases in our DFT code, on PBE0-D3(BJ) structures, for the single steps that a search with the learned potential OrbMol-v2 found likeliest. Saddles have transition-state theory's rates, and bonds that break without one a ceiling, from rejoining at every collision. The rates are for 10 Pa of the vapour in 100 Pa of N2, and are forward ones alone, so less is lost where the products rejoin. Surfaces, chains and routes of several steps aren't counted, and can be far faster. Against 5 measured rates of silanes' and aluminium alkyls' eliminations at high pressure, the rates were off by a mean factor of 18.1 in ωB97M-V, 19.8 in PBE0-D3(BJ) and 86.0 in r²SCAN-D4. As free-energy barriers, in ωB97M-V, 8 differences between them of over 0.2 eV (0.68 on average) were 29% off, and 100% had the right sign. So ωB97M-V missed our pass mark (tenfold, with differences under 50% off and 85% right in sign). No transition metal's rate was checked, nor the slowing at low pressure. These rates aren't in the simulation.", "Ir(EtCp)(chd)": {"fastest_at_400_°C": "Ir(EtCp)(chd) → Ir(cyclo[C(CH2)CHCHCHCH])(chd) + CH3", "doubts": ["A cyclic diene can pass its hydrogens to the metal and on to another ligand, or lose them as H2, in several steps, which the total lacks."], "log10 of a ceiling on the calculated channels' forward rate per second at 200, 300 and 400 °C": {"ωB97M-V": [-18.8, -12.1, -7.4], "PBE0-D3(BJ)": [-17.1, -10.7, -6.2], "r²SCAN-D4": [-13.6, -7.8, -3.8], "ωB97M(2)": [-19.1, -12.3, -7.6], "CCSD(T)": [-18.1, -11.6, -7.0]}}, "HCOOH": {"fastest_at_400_°C": "HCOOH → H2O + CO", "log10 of the calculated channels' forward rate per second at 200, 300 and 400 °C": {"ωB97M-V": [-18.4, -13.1, -9.4], "PBE0-D3(BJ)": [-18.0, -12.8, -9.1], "r²SCAN-D4": [-16.7, -11.7, -8.2], "ωB97M(2)": [-18.3, -13.0, -9.3], "CCSD(T)": [-18.4, -13.1, -9.3]}}}}, "simulated_growth": {"about": "Simulated every 25 °C. Growth is the metal's atoms a nm² in the last cycle, and counts from 0.15. It's unlimited, as in chemical vapour deposition, if it's over 30 or if a dose of the precursor by itself still deposits over a quarter as much after 200 to 1,900 s of it, on the shared steps, which lack any traps or routes that this cycle's add. That deposit may then still be changing, by tenfold or more. What one reactant deposits otherwise is named at about that share, and etching is a net loss of the metal. Such rates assume an endless supply of gas. Self-limited growth needn't be saturated, since the cycle may clear the residues that stop a reactant by itself. A window is where growth is self-limited, the metal's share of the deposit is within 9 at.% of the film's, the precursor doesn't go on depositing with its residues, and no foreign solid is named. One is named only if it's favoured at the end of every dose (in unlimited growth, of the precursor's), among the elements and the incomplete set of compounds, nearly all binary, that were calculated. The face also has to hold over one atom a nm² of each of its foreign elements, even if only in whole ligands, so a solid may be favoured within a window too. Of several, the one that gains most for each of its atoms is named, though another may be more stable. Where the cycles swing, and no solid passes that test in all of them, one that passes it in over half of them is named. Wherever growth passed those tests as self-limited, up to five cycles were also run with the precursor's dose 100 times as long, and likewise with that of any co-reactant with Al or Zn. The precursor's part of a deposit is its metal, and that co-reactant's is all the rest. Unless that part was then under 4.5 atoms a nm², or under 7.5 times the usual growth, whole runs followed with the dose 10 and 100 times as long, and one that swings gives its mean. A rise from one length to the next is steep if each usual dose's length adds over 0.15 atoms a nm², and over a quarter of the usual growth. Growth doesn't count as self-limited where that part passes 45 atoms a nm² (80 for the precursor on a metal, with a co-reactant of Si or B, or with one of Al or Zn where the precursor alone deposits under 0.15) with or after a steep rise, even if it then levels off. Where the hundredfold dose gave under 45, but over 13.5 and over 22.5 times the usual growth, a dose 1,000 times as long was run too, which counts only if its own rise is steep. All those runs start from the clean face, which a longer dose can poison sooner, so a rise can be missed. The amounts are given up to 400 °C, and not for the further runs. All four functionals put every checked deposition from a halide, a carbonyl or RuO4 too far uphill, by about half of its enthalpy's mean size, so a lack of growth, or etching, may be false even where they agree.", "doubt": "At 550 to 600 °C in rev-vdW-DF2 the deposit rises in step with the precursor's dose, though the precursor alone deposits almost nothing. That run has only the shared steps, and may crowd the precursor's own O, N or Si differently, so either result may be false. In the model all sites are alike, and each fragment and top has the best place that was found, so on this face every site can act as the step's edge, and the terraces have no paths of their own. As the precursor lands, a ligand already lets go of much of its hold on the metal, so its binding includes that, and its first barriers aren't those of the whole molecule. Whether a search finds such a form is partly chance, and can make similar precursors' binding differ by over 2 eV. The precursor's carbon has no sink in the model's main runs, so any that stays shuts the face, and limits the growth by assumption. A lack of deposition by the precursor alone, or a window's upper end, is therefore no sign that it's stable. In the other limit, if its carbon can also become graphite with no barrier, which may be too easy, the precursor alone first goes on depositing at 50 °C in rev-vdW-DF2. Only bare C atoms and chains become graphite, so any other fragments can jam the face, and delay that by over 100 K. Growth counts as self-limited at 75, 350 to 375 and 450 to 525 °C in rev-vdW-DF2; 150 to 200 °C in optB88-vdW; 325 to 350, 450 and 500 to 650 °C in RPBE, though it's unlimited at a lower temperature. Only thresholds tell the two apart, so it may still rise in step with the dose. ", "rev-vdW-DF2": {"outcomes": {"50 °C": "unlimited growth, with solid C favoured", "75 °C": "self-limited growth, with solid C favoured", "100 to 325 °C": "no growth of Ir, with solid C favoured", "350 to 375 °C": "self-limited growth, with solid C favoured", "400 to 425 °C": "unlimited growth, with solid C favoured", "450 to 525 °C": "self-limited growth", "550 to 600 °C": "growth; the deposit rises steeply with a longer dose of Ir(EtCp)(chd), to several layers", "625 to 650 °C": "unlimited growth, with solid C favoured"}, "°C": [100, 150, 200, 250, 300, 350, 400], "Ir in a cycle": [0, 0, 0, 0.0064, 0.022, 0.41, 0.36], "Ir from the precursor alone, with no sink for its carbon": [0, 0, 0, 0.0081, 0.013, 0.024, 0.093], "Ir from the precursor alone, if its residues can form solids, and its carbon graphite, with no barrier": [0, 0, 0, 0.0081, 0.027, 0.17], "atoms a nm² in a cycle with longer doses of Ir(EtCp)(chd)": {"75 °C, where a longer dose's amounts are still changing": {"times as long": [1, 10, 100], "Ir": [3.5, 0]}, "350 °C, where a longer dose's amounts are still changing": {"times as long": [1, 10, 100], "Ir": [0.41, 5.0]}, "375 °C, where a longer dose's amounts are still changing": {"times as long": [1, 10, 100], "Ir": [1.8, 2.3]}}, "still_changing_in_the_last_cycle": "275 to 300 and 375 °C", "earlier_cycles_that_did_grow_where_the_last_doesn't,_if_ten_or_more": {"100 °C": 58, "300 °C": 36, "325 °C": 17}, "C left in broken ligands by its first dose": [15, 19, 19, 19, 19, 19, 19]}, "r²SCAN+rVV10": {"outcomes": {"50 to 425 °C": "no growth of Ir, with solid C favoured", "450 °C": "self-limited growth, with solid C favoured", "475 to 650 °C": "self-limited growth"}, "°C": [100, 150, 200, 250, 300, 350, 400], "Ir in a cycle": [0, 0, 0, 0, 0, 0.013, 0.078], "Ir from the precursor alone, with no sink for its carbon": [0, 0, 0, 0, 0, 0, 0.018], "Ir from the precursor alone, if its residues can form solids, and its carbon graphite, with no barrier": [0, 0, 0, 0, 0, 0.014, 0.093], "still_changing_in_the_last_cycle": "400 to 425 °C", "C left in broken ligands by its first dose": [19, 19, 19, 19, 19, 19, 19], "at_400_°C_where_the_cycles_give_no_growth": {"left_on_each_nm2": {"O*": 2.8, "CHCHC*": 0.057}, "most_limiting_step": "cyclo[C(CHCH3)CHCHCHCH]* → cyclo[C(CHCH3)CHCHCHCH](g), in the dose and purge of Ir(EtCp)(chd). Its barrier on the bare face is 4.53 eV. Made ten times faster both ways, it raises the growth a few cycles later from 0.077 to 0.19, the most of 18 tried that pile up no residue. Over the last 20 of 200 more cycles the mean growth is 0.16 with that haste, and 0.036 without."}}, "optB88-vdW": {"outcomes": {"50 to 125 °C": "unlimited growth, with solid C favoured", "150 to 200 °C": "self-limited growth, with solid C favoured", "225 to 250 °C": "no growth of Ir, with solid C favoured", "275 to 650 °C": "unlimited growth, with solid C favoured"}, "°C": [100, 150, 200, 250, 300, 350, 400], "Ir in a cycle": [6.9, 0.32, 0.23, 0.14, 0.2], "Ir from the precursor alone, with no sink for its carbon": [25, 0.039, 0.028, 0.036, 0.054, 0.18], "Ir from the precursor alone, if its residues can form solids, and its carbon graphite, with no barrier": [26, 0.021, 0.028, 0.036, 0.05, 0.17], "atoms a nm² in a cycle with longer doses of Ir(EtCp)(chd)": {"150 °C, where a longer dose's amounts are still changing": {"times as long": [1, 10, 100], "Ir": [0.32, 0.14, 0.14]}}, "still_changing_in_the_last_cycle": "125 to 325 and 375 to 400 °C", "earlier_cycles_that_did_grow_where_the_last_doesn't,_if_ten_or_more": {"225 °C": 55, "250 °C": 84}, "C left in broken ligands by its first dose": [14, 14, 14, 19, 19, 19, 19]}, "RPBE": {"°C": [100, 150, 200, 250, 300, 350, 400], "Ir in a cycle": [12, 28, 18, 19, 45], "Ir from the precursor alone, with no sink for its carbon": [2.4, 12, 9.9, 5.5, 2.5, 0.55], "Ir from the precursor alone, if its residues can form solids, and its carbon graphite, with no barrier": [2.4, 12, 9.9, 5.6, 4.8, 35], "atoms a nm² in a cycle with longer doses of Ir(EtCp)(chd)": {"325 °C, where a longer dose's amounts are still changing": {"times as long": [1, 10, 100], "Ir": [17, 45, 82]}, "350 °C, where a longer dose's amounts are still changing": {"times as long": [1, 10, 100], "Ir": [19, 50, 150]}}, "still_changing_in_the_last_cycle": "75 and 250 to 350 °C", "earlier_cycles_that_did_grow_where_the_last_doesn't,_if_ten_or_more": {"75 °C": 21, "100 °C": 18}, "where_the_layer_swings_from_cycle_to_cycle_so_that_the_last_ones'_mean_is_given": "450 and 500 to 650 °C", "C left in broken ligands by its first dose": [11, 12, 13, 13, 13, 13, 13], "at_100_°C_where_the_cycles_give_no_growth": {"most_limiting_step": "Ir(cyclo[C(CHCH3)CHCHCHCH])* → Ir* + cyclo[C(CHCH3)CHCHCHCH]*, in the dose and purge of HCOOH. Its barrier on the bare face is 1.21 eV. Made ten times faster both ways, it raises the growth a few cycles later from 0.042 to 0.8, the most of 23 tried that pile up no residue. Over the last 20 of 200 more cycles the mean growth is 0.96 with that haste, and 0.043 without. It makes a bare adatom, which real growth may not need."}}, "rev-vdW-DF2, if every adsorbate crowds every other": {"50 °C": "unlimited growth, with solid C favoured", "75 to 125 °C": "self-limited growth, with solid C favoured", "150 to 275 °C": "no growth of Ir, with solid C favoured", "300 °C": "no growth of Ir", "325 to 400 °C": "self-limited growth, with solid C favoured", "425 to 475 °C": "unlimited growth, with solid C favoured", "500 °C": "no growth of Ir, with solid C favoured", "525 °C": "unlimited growth, with solid C favoured", "550 °C": "self-limited growth, with solid C favoured", "575 to 650 °C": "unlimited growth, with solid C favoured"}}, "one_simulated_cycle": {"about": "Cycle 100 of rev-vdW-DF2's simulation at 350 °C, on each nm². Only the largest amounts are given.", "doses": [{"dose": "Ir(EtCp)(chd)", "gases_given_off_less_taken_up": {"H2(g)": 0.53, "Ir(EtCp)(chd)(g)": -0.41, "C6H6(g)": 0.41, "cyclo[C(CHCH3)CHCHCHCH](g)": 0.41, "H2O(g)": 0.083}, "left_after_its_purge": {"O*": 2.6, "CCHCHC(C)CC*": 2.5, "CHCHC*": 0.47}}, {"dose": "HCOOH", "gases_given_off_less_taken_up": {"HCOOH(g)": -0.68, "H2(g)": 0.59, "CO2(g)": 0.5, "CO(g)": 0.18, "H2O(g)": 0.096}, "left_after_its_purge": {"O*": 2.7, "CCHCHC(C)CC*": 2.5, "CHCHC*": 0.47}}]}, "simulated_window_up_to_400_°C": {"rev-vdW-DF2": "none", "r²SCAN+rVV10": "none", "optB88-vdW": "none", "RPBE": "none", "agreement": "No functional has one.", "rev-vdW-DF2, if every adsorbate crowds every other": "none", "self-limited growth, without the window's other conditions": {"rev-vdW-DF2": "75 and 350 to 375 °C", "r²SCAN+rVV10": "none", "optB88-vdW": "150 to 200 °C", "RPBE": "325 to 350 °C"}}}